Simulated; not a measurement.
{"material": "amorphous SiO₂/largely crystalline HfO₂ with an oxide layer of 75% V and 25% Zr", "family": "dipole layers between amorphous silica and largely crystalline hafnia", "design": {"dopant": "Zr", "codopant": "V", "share": 75}, "added_cations_1e14_per_cm2": {"V": 5.44, "Zr": 1.81}, "method": "Learned potentials made this structure. NEP89 quenched the two films, and PET-MAD relaxed them, and then, with every mass set to 25 u, melted the middle of the stack at 5000 K, held it at 3200 K for 4.5 ps, cooled it to 1400 K in 9 ps and then to 100 K, and relaxed it. r²SCAN at 500 eV (PAW, Γ point, dipole correction) then relaxed it for up to 12 steps, towards 0.12 eV/Å. Atoms tagged 0 stayed where the potentials put them, and those tagged 2 moved as one body. The undoped stacks' and crystalline oxides' values were calculated beforehand in the DFT code, with the same PAW files. A threshold shift is the vacuum step of a blank, which is the same stack with a layer of HfO₂, less this stack's.", "check_against_measurements": "This method missed its check: for six elements, differences between mean shifts were 0.32 V off, where 0.25 was allowed and predicting no change gives 0.44. That supports a large change's direction, and not its size. The other quantities are unchecked. No measured shift was compared for V. No measured shift was compared for Zr.", "limits": "There is no silicon channel, gate metal or fixed charge, and the layer was put at the interface by hand. The potentials have no explicit long-range electrostatics. PET-MAD's energies favour large dipoles more than r²SCAN's do, so it probably exaggerates differences between layers. The slab's free faces can set its gap. The melt's height is fixed by an assumed volume for each oxide, which the added thickness mostly repeats.", "note": "This is one small glass. Its step scatters from glass to glass by 0.6 to 1.2 V, depending on the layer, so only the mean of many is a prediction. A state's shares are as the DFT code divides it among the atoms, and another division would give other shares.", "zero_of_the_shifts": "The blank only adds HfO₂ to HfO₂, which should shift nothing, yet its vacuum step lies 0.26 ± 0.05 V from that of the stack with no layer, for an unknown cause. So the zero of these shifts is unsure by about that much, and those from the blank were mostly more negative than the measured ones. This layer's mean shift is negative from the blank and positive from the stack with no layer, so the calculation doesn't show which way it moves a threshold.", "threshold_shift_of_all_cells_V": {"mean": -0.141, "standard_error": 0.065, "cells": 125, "mean_from_the_stack_with_no_layer": 0.126}, "r2SCAN": {"vacuum_step_hafnia_less_silica_eV": -1.746, "slab_gap_eV": 2.577, "highest_filled_state_shares": {"O": 0.96, "Si": 0.03, "Hf": 0.01, "V": 0.01, "Zr": 0.0}, "lowest_empty_state_shares": {"O": 0.25, "Si": 0.01, "Hf": 0.02, "V": 0.72, "Zr": 0.01}, "threshold_shift_V": -0.15, "largest_force_left_eV_per_angstrom": 0.106, "dopants": {"V": {"effective_coordination_number": 3.89, "oxygen_bond_angstrom": 1.719, "share_of_its_oxygens_on_Si": 0.17, "share_of_its_oxygens_on_Hf": 0.57}, "Zr": {"effective_coordination_number": 5.41, "oxygen_bond_angstrom": 2.093, "share_of_its_oxygens_on_Si": 0.09, "share_of_its_oxygens_on_Hf": 0.55}}, "Si_O_Si_bridges": 44, "oxygens_on_one_Si": 8, "O_O_bonds": 0}, "structure_from_the_learned_potentials": {"cell_angstrom": [10.5, 10.5, 30.0], "elements": "O O O O Si Si O Si Si Si Si O O Si O O O O Si O O O Si O O O Si Si O Si Si Si Si O O O O Si O O O Si O Si O O O O Si O O O O O O Si Si O Si O O O O O Si O O O O Si O O Hf O O O O O O O O O O O O O O Hf O Hf O Hf O O Hf O O O O O Hf Hf O Hf O O O O O Hf O Hf Hf Hf O Hf O Hf O Hf O O O O O O Hf Hf Hf O Hf O O O Hf Hf Hf O O O O Hf Hf O O V O O V O O Zr O O O O O O V V O V O Zr O O O O O V O", "tags": "111001101011111101001001001001000101011101111011100000110100111010100101112111121122211222112212121121212222222112221212121211122212112121121112111111111111111111111111111", "positions_angstrom": [[1.786, 4.206, 11.188], [10.064, 7.94, 12.682], [6.057, 5.155, 15.359], [1.158, 9.436, 7.387], [10.282, 9.322, 8.193], [8.63, 5.062, 13.604], [3.423, 5.35, 16.283], [3.871, 9.848, 6.701], [0.632, 1.59, 12.825], [7.702, 5.45, 6.652], [3.778, 0.233, 9.589], [3.767, 6.87, 10.624], [0.668, 6.461, 10.564], [9.411, 8.631, 13.997], [4.756, 10.021, 10.679], [10.06, 2.482, 11.972], [6.388, 6.367, 6.453], [8.613, 6.751, 10.944], [8.786, 3.986, 9.046], [4.925, 8.612, 6.531], [10.296, 4.397, 9.349], [4.45, 1.598, 9.022], [5.206, 7.167, 7.214], [8.605, 7.729, 15.069], [5.641, 7.363, 8.779], [8.546, 9.056, 5.613], [3.022, 7.521, 11.928], [4.771, 2.083, 7.509], [7.656, 3.997, 5.918], [1.154, 4.997, 9.968], [1.164, 9.407, 5.775], [3.706, 4.853, 8.109], [9.131, 0.048, 6.016], [4.842, 4.879, 9.242], [3.899, 6.18, 7.174], [8.109, 3.432, 10.409], [9.299, 10.493, 7.646], [8.474, 2.738, 11.822], [5.834, 10.373, 13.11], [8.758, 5.09, 15.186], [9.624, 7.906, 7.732], [7.223, 6.892, 11.754], [2.014, 8.623, 11.331], [7.329, 0.434, 13.349], [7.676, 10.032, 17.15], [0.422, 7.996, 5.367], [2.317, 0.49, 10.237], [6.172, 5.917, 11.07], [5.111, 6.31, 9.938], [3.931, 3.467, 7.277], [6.352, 2.299, 7.377], [4.395, 0.877, 6.466], [0.125, 0.099, 5.309], [2.744, 9.601, 5.516], [7.33, 1.205, 14.78], [1.244, 9.929, 10.845], [9.46, 7.758, 6.097], [6.625, 8.383, 11.705], [7.792, 2.586, 6.723], [8.871, 6.288, 5.877], [8.007, 3.711, 13.03], [7.66, 1.371, 12.076], [10.019, 5.377, 12.749], [8.246, 1.367, 5.734], [5.307, 9.303, 12.028], [8.867, 2.793, 7.935], [0.602, 0.135, 12.142], [2.251, 5.004, 8.808], [7.91, 5.144, 8.258], [10.052, 6.676, 11.698], [3.472, 9.816, 8.289], [0.086, 9.516, 9.77], [4.142, 4.44, 20.535], [5.582, 5.767, 20.112], [1.496, 9.602, 24.688], [1.02, 0.835, 19.213], [6.245, 8.195, 19.658], [8.107, 4.39, 19.02], [3.733, 7.288, 18.627], [6.739, 6.104, 24.69], [3.621, 9.632, 20.806], [0.44, 5.852, 20.634], [1.811, 7.852, 22.871], [9.554, 9.607, 24.638], [9.55, 6.111, 24.645], [5.555, 2.914, 20.327], [0.478, 2.67, 20.857], [5.591, 0.854, 24.259], [4.341, 4.361, 22.678], [8.183, 6.107, 23.169], [6.174, 0.523, 19.674], [7.654, 9.626, 19.227], [4.341, 0.854, 22.673], [7.066, 4.356, 22.875], [7.302, 6.396, 19.357], [7.065, 0.855, 22.874], [3.226, 6.171, 21.11], [4.297, 6.114, 24.636], [8.405, 6.11, 21.019], [2.13, 7.768, 16.191], [5.595, 4.356, 24.262], [4.393, 1.016, 20.464], [7.065, 7.856, 22.877], [1.716, 2.74, 19.166], [1.814, 0.854, 22.871], [9.593, 0.855, 22.684], [9.553, 2.605, 24.64], [6.74, 9.606, 24.691], [1.811, 4.358, 22.865], [2.929, 9.603, 23.155], [4.298, 9.606, 24.628], [7.24, 2.393, 19.398], [10.003, 0.832, 20.667], [0.348, 0.854, 24.266], [9.592, 4.358, 22.686], [5.59, 7.855, 24.263], [9.592, 2.843, 16.428], [0.349, 4.354, 24.266], [0.515, 9.519, 20.626], [0.346, 7.852, 24.269], [8.721, 0.932, 19.135], [1.495, 6.1, 24.689], [3.579, 1.631, 18.708], [1.496, 2.607, 24.682], [7.645, 6.25, 17.285], [3.073, 2.617, 20.985], [2.035, 4.426, 13.112], [2.931, 6.105, 23.157], [8.181, 9.606, 23.167], [4.298, 2.606, 24.627], [9.742, 4.296, 20.54], [6.739, 2.605, 24.686], [4.384, 2.796, 15.974], [1.698, 2.258, 16.905], [8.183, 2.605, 23.165], [10.157, 7.642, 20.607], [2.93, 2.607, 23.152], [2.766, 9.818, 17.965], [8.398, 2.611, 21.059], [9.593, 7.852, 22.685], [8.471, 9.701, 21.069], [4.368, 7.728, 20.386], [3.512, 1.145, 16.756], [4.34, 7.854, 22.675], [0.057, 3.804, 18.679], [1.332, 9.567, 18.77], [5.253, 0.201, 16.415], [2.322, 6.433, 12.861], [0.506, 2.577, 15.616], [8.45, 9.791, 13.46], [4.18, 8.373, 12.71], [9.345, 4.799, 17.175], [2.004, 2.361, 13.023], [0.304, 9.606, 17.342], [6.91, 2.192, 17.384], [2.843, 4.49, 18.941], [0.051, 1.423, 14.383], [8.798, 7.877, 19.119], [7.19, 6.687, 15.6], [1.416, 9.237, 15.975], [0.237, 9.177, 14.739], [4.496, 4.42, 15.377], [6.05, 7.759, 15.706], [2.283, 6.264, 17.778], [2.478, 10.482, 15.454], [7.539, 6.29, 13.262], [3.92, 4.341, 13.772], [1.218, 7.824, 19.071], [0.919, 4.036, 14.875], [6.834, 0.789, 16.415], [0.317, 5.972, 17.256]]}, "structure_after_r2SCAN": {"cell_angstrom": [10.5, 10.5, 30.0], "elements": "O O O O Si Si O Si Si Si Si O O Si O O O O Si O O O Si O O O Si Si O Si Si Si Si O O O O Si O O O Si O Si O O O O Si O O O O O O Si Si O Si O O O O O Si O O O O Si O O Hf O O O O O O O O O O O O O O Hf O Hf O Hf O O Hf O O O O O Hf Hf O Hf O O O O O Hf O Hf Hf Hf O Hf O Hf O Hf O O O O O O Hf Hf Hf O Hf O O O Hf Hf Hf O O O O Hf Hf O O V O O V O O Zr O O O O O O V V O V O Zr O O O O O V O", "tags": "111001101011111101001001001001000101011101111011100000110100111010100101112111121122211222112212121121212222222112221212121211122212112121121112111111111111111111111111111", "positions_angstrom": [[1.758, 4.349, 11.214], [10.079, 8.163, 12.52], [6.099, 5.626, 15.36], [1.158, 9.436, 7.387], [10.282, 9.322, 8.193], [8.641, 5.277, 13.59], [3.46, 5.749, 16.251], [3.871, 9.848, 6.701], [0.638, 1.775, 12.878], [7.702, 5.45, 6.652], [3.755, 0.257, 9.577], [3.734, 6.96, 10.61], [0.65, 6.567, 10.474], [9.56, 8.877, 13.881], [4.729, 10.1, 10.698], [10.038, 2.662, 12.057], [6.388, 6.367, 6.453], [8.592, 6.855, 10.892], [8.786, 3.986, 9.046], [4.925, 8.612, 6.531], [10.292, 4.418, 9.358], [4.45, 1.598, 9.022], [5.206, 7.167, 7.214], [8.83, 7.934, 14.967], [5.641, 7.363, 8.779], [8.546, 9.056, 5.613], [3.033, 7.663, 11.91], [4.771, 2.083, 7.509], [7.656, 3.997, 5.918], [1.136, 5.074, 9.947], [1.164, 9.407, 5.775], [3.706, 4.853, 8.109], [9.131, 0.048, 6.016], [4.809, 4.913, 9.282], [3.899, 6.18, 7.174], [8.094, 3.517, 10.417], [9.299, 10.493, 7.646], [8.455, 2.904, 11.861], [5.872, 10.475, 13.129], [8.793, 5.321, 15.169], [9.624, 7.906, 7.732], [7.218, 7.036, 11.72], [2.036, 8.786, 11.344], [7.344, 0.603, 13.346], [7.917, 10.549, 17.129], [0.422, 7.996, 5.367], [2.292, 0.585, 10.18], [6.133, 6.042, 11.118], [5.079, 6.358, 9.953], [3.931, 3.467, 7.277], [6.352, 2.299, 7.377], [4.395, 0.877, 6.466], [0.125, 0.099, 5.309], [2.744, 9.601, 5.516], [7.348, 1.478, 14.72], [1.221, 10.061, 10.842], [9.46, 7.758, 6.097], [6.656, 8.536, 11.657], [7.792, 2.586, 6.723], [8.871, 6.288, 5.877], [7.985, 3.936, 13.02], [7.626, 1.547, 12.075], [10.021, 5.588, 12.725], [8.246, 1.367, 5.734], [5.332, 9.417, 12.034], [8.867, 2.793, 7.935], [0.623, 0.343, 12.129], [2.251, 5.004, 8.808], [7.91, 5.144, 8.258], [10.049, 6.835, 11.614], [3.472, 9.816, 8.289], [0.08, 9.568, 9.776], [4.419, 5.021, 20.494], [5.845, 6.347, 20.045], [1.802, 10.196, 24.646], [1.201, 1.399, 19.11], [6.487, 8.756, 19.582], [8.388, 4.93, 18.975], [3.914, 7.82, 18.59], [7.044, 6.698, 24.648], [3.905, 10.209, 20.785], [0.709, 6.441, 20.564], [2.116, 8.445, 22.829], [9.859, 10.201, 24.596], [9.856, 6.705, 24.603], [5.814, 3.49, 20.256], [0.759, 3.244, 20.808], [5.897, 1.448, 24.217], [4.646, 4.955, 22.636], [8.488, 6.701, 23.127], [6.438, 1.094, 19.67], [7.89, 10.193, 19.198], [4.646, 1.448, 22.631], [7.372, 4.95, 22.833], [7.561, 6.962, 19.283], [7.371, 1.449, 22.832], [3.502, 6.75, 21.073], [4.602, 6.708, 24.594], [8.677, 6.69, 20.957], [2.364, 8.27, 16.19], [5.9, 4.949, 24.22], [4.655, 1.591, 20.426], [7.37, 8.45, 22.835], [1.982, 3.288, 19.128], [2.119, 1.448, 22.829], [9.898, 1.449, 22.642], [9.858, 3.199, 24.598], [7.045, 10.2, 24.649], [2.117, 4.952, 22.823], [3.234, 10.197, 23.113], [4.603, 10.2, 24.586], [7.5, 2.963, 19.341], [10.25, 1.414, 20.611], [0.654, 1.447, 24.224], [9.898, 4.952, 22.644], [5.896, 8.449, 24.221], [9.753, 3.191, 16.537], [0.654, 4.948, 24.224], [0.782, 10.092, 20.552], [0.652, 8.446, 24.227], [8.964, 1.498, 19.083], [1.8, 6.694, 24.647], [3.796, 2.154, 18.672], [1.801, 3.201, 24.64], [7.836, 6.699, 17.226], [3.35, 3.197, 20.948], [2.048, 4.629, 13.113], [3.237, 6.699, 23.115], [8.486, 10.2, 23.125], [4.604, 3.2, 24.585], [10.023, 4.876, 20.488], [7.045, 3.199, 24.644], [4.567, 3.239, 15.996], [1.882, 2.701, 16.848], [8.488, 3.199, 23.123], [10.388, 8.223, 20.548], [3.236, 3.201, 23.111], [3.0, 10.334, 18.002], [8.678, 3.18, 21.007], [9.899, 8.446, 22.643], [8.753, 10.273, 21.021], [4.613, 8.302, 20.315], [3.672, 1.584, 16.739], [4.646, 8.448, 22.633], [0.343, 4.372, 18.622], [1.511, 10.13, 18.68], [5.425, 0.627, 16.545], [2.274, 6.62, 12.846], [0.589, 2.867, 15.633], [8.534, 10.034, 13.458], [4.228, 8.449, 12.706], [9.573, 5.259, 17.104], [2.008, 2.559, 13.09], [0.523, 10.158, 17.192], [7.11, 2.694, 17.336], [3.098, 5.036, 18.92], [0.08, 1.65, 14.456], [9.034, 8.452, 19.052], [7.328, 7.066, 15.534], [1.563, 9.663, 15.833], [0.432, 9.408, 14.562], [4.562, 4.842, 15.351], [6.293, 8.245, 15.602], [2.45, 6.779, 17.774], [2.638, 10.921, 15.4], [7.567, 6.518, 13.253], [3.954, 4.654, 13.771], [1.381, 8.39, 18.978], [0.912, 4.338, 14.859], [6.991, 1.253, 16.418], [0.488, 6.503, 17.151]]}, "run_times": ["melt and quench of 2 cells with the learned potential PET-MAD, 64 runs (171 atoms): 2,370 to 6,006 s each on 4 vCPUs (AMD EPYC, Intel Xeon).", "r²SCAN relaxation, 128 runs (171 atoms): 114 to 1,258 s each on 16 vCPUs (AMD EPYC, Intel Xeon).", "HSE06 single point, 3 runs (171 atoms): 1,173 to 1,382 s each on 16 vCPUs (Intel Xeon)."]}